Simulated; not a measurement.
{"formula": "PbO2", "space_group": "Pa-3", "property": "pair of antisites", "of": {"defect": "O and Pb on each other's sites", "charge": 0}, "method": {"name": "r²SCAN supercell, relaxed in a fixed cell", "program": "dft", "known_error": "It wasn't checked against measurement; in seven tests a larger cell changed it by up to 0.34 eV, and may change it by more where the two atoms aren't neighbours or leave their sites."}, "notes": ["DFT relaxed at least one pair, and any others may have been relaxed only by a learned potential (PET-OMat).", "The values leave out spin–orbit coupling."], "caution": "Some of these results are doubtful; see the notes after them.", "values": {"energy_to_exchange_two_nearby_atoms_eV": null}, "structure": {"cell": {"a": 5.367}, "sites": [["Pb", "4a", 0, 0, 0], ["O", "8c", 0.3369, 0.3369, 0.3369]], "relaxed_in": "r²SCAN", "starting_structure": "a calculated one from the Materials Cloud three-dimensional crystals database, as copied in the data set Massive Atomic Diversity"}, "ground_state": {"method": "r²SCAN", "program": "dft", "energy_above_hull_meV_per_atom": 35, "magnetic_order": "none"}, "notes_on_the_results": {"notes": ["Its energy isn't settled. No pair that was calculated stays exchanged: on relaxing, an atom goes back to its own site.", "The remaining notes are on the crystal's structure and ground state.", "The crystal lies 35 meV per atom above another structure of this formula, a measured one (COD 9014175) in space group P4_2/mnm.", "The ground state's bands, in r²SCAN, touch or overlap only slightly, and that functional can close a real gap."]}, "run_times": {"this_property": ["The learned potential PET-OMat, relaxations of a supercell with an antisite pair, 2 runs (48 atoms, 1 defect position): 37 to 71 s each on 16 vCPUs.", "r²SCAN relaxation in a fixed cell, 2 runs (48 atoms, 3×3×3 k-mesh): 58 s (15 steps) and 2.1 min (19 steps) on 16 vCPUs (AMD EPYC).", "r²SCAN single point, 2 runs (12 atoms): 5 s (108 k-points) and 13 s (1,024 k-points) on 4 vCPUs (AMD EPYC).", "Together these used 80 vCPU-minutes.", "Its runs, timed or not, include those on the perfect crystal."]}}